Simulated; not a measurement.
{"formula": "GdRhCl6", "space_group": "C2", "property": "magnetic ground state among collinear orders", "method": {"name": "r²SCAN+rVV10", "program": "dft", "known_error": "On compounds whose moments are Gd's in our tests, it told rightly whether a magnet has a net moment or is an antiferromagnet in 74 of 88, and gave a net moment to 14 of the 68 antiferromagnets. Its competing phases and elements may have used any of our builds. Put on one zero, their energies agreed within 0.13 meV per atom in nine of ten, but about one magnetic run in fifty ended in another state."}, "notes": ["The moments are spins alone, and a site's is that within a sphere whose radius is about 0.4 of its atom's shortest bond.", "The gap of a halide in r²SCAN+rVV10 is typically 25 to 35% too narrow, by our tests."], "caution": "Some of these results are doubtful; see the notes after them.", "values": {"magnetic_order": "ferromagnetic", "kind_of_order_is_decided_in_this_method": false, "net_moment_μB_per_formula_unit": 7.0, "magnetisation_T": 0.4, "site_moments_μB": {"Gd": 6.94}}, "structure": {"cell": {"a": 6.354, "b": 10.974, "c": 6.21, "beta": 109.92}, "sites": [["Gd", "2a", 0, 0, 0], ["Rh", "2a", 0, 0.3322, 0], ["Cl", "4c", 0.2218, 0.3279, 0.7636], ["Cl", "4c", 0.2238, 0.4837, 0.2427], ["Cl", "4c", 0.2329, 0.1852, 0.246]], "relaxed_in": "r²SCAN+rVV10", "starting_structure": "a calculated one from the Open Quantum Materials Database"}, "ground_state": {"method": "r²SCAN+rVV10", "program": "dft", "energy_above_hull_meV_per_atom": 60}, "notes_on_the_results": {"notes": ["The lowest orders that were compared lie within 1 meV per magnetic atom of each other, so in this method the crystal would order only below about 10 K, if at all, unless other pairs of spins couple more strongly.", "The magnetic order is undecided, since the lowest states are too close to rank with confidence. One of them has opposed spins and no net moment, and the values are for another.", "This is the lowest state found from six collinear starts. With the full k-points, and relaxed only where that promised a gain, the best other state, in which the share of Gd–Gd pairs that are opposed is all at 6.21 Å, 2/3 at 6.35 Å and all at 7.22 Å, lies within 0.1 meV per Gd of it."]}}